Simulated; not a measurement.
{"formula": "Ba3V2Se8", "space_group": "R-3m", "property": "surface energy and band edges", "of": {"face": "(0 0 0 1)", "termination": "Ba, with 3 Se at 0.50 Å beneath it as cut"}, "method": {"name": "r²SCAN+rVV10 on a slab, with HSE06 for the band edges that are marked so", "program": "dft", "known_error": "In our tests on ten faces, ionisation energies were on average 0.4 eV off in HSE06 and 0.8 in r²SCAN, and up to 1.1 and 1.7 too low (MgO), and seven faces' affinities 0.3 and 0.4 eV off on average, and up to 0.9 and 1.2; the surface energy is untested."}, "notes": ["The cut breaks 14.4 Ba–Se (3.45 Å) bonds per nm², for the two new faces together.", "The slab is bare and stoichiometric. A learned potential (PET-OMat) chose its cut and starting positions, from which r²SCAN+rVV10 relaxed it, with its middle held. A reconstruction may have been missed."], "caution": "Some of these results are doubtful; see the notes after them.", "structure": {"cell": {"a": 6.942, "c": 27.347}, "sites": [["Ba", "3a", 0, 0, 0], ["Ba", "6c", 0, 0, 0.2099], ["V", "6c", 0, 0, 0.4075], ["Se", "6c", 0, 0, 0.3251], ["Se", "18h", 0.1595, 0.8405, 0.1052]], "relaxed_in": "r²SCAN+rVV10", "starting_structure": "a calculated one from the Open Quantum Materials Database", "slab": {"atoms": 39, "thickness_A": 27.3, "surface_cell": {"a": 6.94, "b": 6.94, "gamma": 120.0}}}, "values": {"surface_energy_J_per_m2": 0.39, "ionisation_energy_eV": 4.02, "electron_affinity_eV": 3.05, "ionisation_energy_hse06_eV": 4.18, "electron_affinity_hse06_eV": 2.67, "gap_at_face_eV": 0.97, "tensile_surface_stress_averaged_over_directions_N_per_m": 0.4, "outer_atoms_move_out_from_slab_middle_A": {"Ba": -0.15}}, "ground_state": {"method": "r²SCAN+rVV10", "program": "dft", "energy_above_hull_meV_per_atom": 14, "magnetic_order": "none"}, "notes_on_the_results": {"notes": ["Relaxed in a learned potential, the crystal itself gains a little by distorting, which may have lowered this surface energy by up to 0.03 J/m².", "The remaining notes are on the crystal's structure and ground state.", "At its size, the gap in r²SCAN+rVV10 is typically 20 to 40% too narrow, by our tests, and can be under half the real one."]}, "run_times": {"this_property": ["The learned potential PET-OMat, first guess at the structure, which DFT may not use (13 atoms): 9 s on 4 vCPUs (AMD EPYC).", "The learned potential PET-OMat, screening and relaxations of candidate slabs, 3 runs (at most 128 atoms): from 49 s (1 face) to 10 min (13 faces) on 16 vCPUs, summing to 14 min.", "r²SCAN+rVV10 relaxation in a fixed cell, 6 runs (cell with vacuum): from 15 s (26 atoms, 16 k-points, 5 steps) to 3.5 min (78 atoms, 6 k-points, 10 steps) on 16 vCPUs, summing to 8.2 min.", "r²SCAN+rVV10 single point, 9 runs: from 10 s (26 atoms, 25 k-points, cell with vacuum) to 90 s (65 atoms, 15 k-points, cell with vacuum) on 16 vCPUs, summing to 6.5 min.", "r²SCAN+rVV10 single point, 3 runs: from 15 s (13 atoms, 100 k-points) to 27 s (13 atoms, 135 k-points) on 4 vCPUs (AMD EPYC), summing to 62 s.", "r²SCAN+rVV10 single point with band energies, 3 runs (cell with vacuum): from 31 s (39 atoms, 25 k-points, bands at 7 k-points) to 3.7 min (78 atoms, 9 k-points, bands at 14 k-points) on 16 vCPUs, summing to 6.9 min.", "r²SCAN+rVV10 single point with band energies, 2 runs (13 atoms, bands at 1 k-point): 6 s (49 k-points) and 8 s (108 k-points) on 4 vCPUs (AMD EPYC).", "HSE06 single point with band energies (13 atoms, 49 k-points, bands at 3 k-points): 32 s on 16 vCPUs (AMD EPYC).", "HSE06 single point, 3 runs (cell with vacuum): from 40 s (26 atoms, 9 k-points) to 4.4 min (39 atoms, 9 k-points) on 16 vCPUs, summing to 9.4 min.", "Together these used 12 vCPU-hours.", "These runs were for 3 cuts of its faces together."]}}